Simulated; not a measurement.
{"formula": "Mg6HfO8", "space_group": "Fm-3m", "property": "Seebeck coefficient against doping and temperature", "of": {"carriers": "electrons"}, "method": {"name": "Boltzmann equation at a constant relaxation time, on HSE06's bands with spin–orbit coupling, as our own script fitted them to its levels and r²SCAN's", "program": "The DFT code and BoltzTraP2 26.3.1", "known_error": "In our only tests with gaps over 1 eV in r²SCAN, on three oxides and TiCoSb, whose gaps reach 2.2 eV, it fell short of all 14 measured coefficients, typically by a third."}, "notes": ["BoltzTraP2 interpolated the bands from 53 k-points that symmetry leaves distinct, and misses further points near the edges by about 1 meV.", "Each mass is that of one parabolic band with as many electrons and the same conductivity or Seebeck coefficient.", "While one sign of carrier conducts, the coefficient depends on how the relaxation time changes with energy, and not on its length. The second set of values has scattering in proportion to the density of states, which in doped crystals missed measurements by more, nearly always falling short, and sometimes had the wrong sign.", "Doping only moves the Fermi level in the static crystal's bands, which is crude at 10²¹ per cm³. Phonon drag and polarons are left out, and whether the crystal can be so doped or so heated isn't calculated.", "The remaining notes are on the crystal's structure and ground state.", "The gap in r²SCAN is typically 20 to 30% too narrow, by our tests."], "caution": "Some of these results are doubtful; see the notes after them.", "structure": {"cell": {"a": 8.563}, "sites": [["Mg", "24d", 0, 0.25, 0.25], ["Hf", "4a", 0, 0, 0], ["O", "8c", 0.25, 0.25, 0.25], ["O", "24e", 0.2393, 0, 0]], "relaxed_in": "r²SCAN", "starting_structure": "a guess, made by putting other elements into a structure that a learned potential had relaxed, and scaling its cell"}, "values": {"net_doping_per_cm3": [1e+18, 1e+19, 1e+20, 1e+21], "seebeck_coefficient_microvolt_per_K": {"300 K": [-365, -179, -52, null], "600 K": [-456, -262, -97, null], "900 K": [-509, -313, -136, null]}, "seebeck_coefficient_with_scattering_by_density_of_states_microvolt_per_K": {"300 K": [-316, -138, -32, null], "600 K": [-407, -216, -64, null], "900 K": [-459, -264, -95, null]}, "conductivity_over_relaxation_time_1e18_per_ohm_m_s": {"300 K": [0.075, 0.74, 7.1, null], "600 K": [0.073, 0.72, 6.9, null], "900 K": [0.071, 0.71, 6.8, null]}, "fermi_level_above_the_conduction_band_bottom_eV": {"300 K": [-0.04, 0.03, 0.2, null], "600 K": [-0.14, -0.01, 0.19, null], "900 K": [-0.27, -0.08, 0.17, null]}, "conductivity_mass_in_electron_masses": {"300 K": [0.38, 0.38, 0.4, null], "600 K": [0.39, 0.39, 0.41, null], "900 K": [0.4, 0.4, 0.42, null]}, "seebeck_mass_in_electron_masses": {"300 K": [0.37, 0.37, 0.38, null], "600 K": [0.37, 0.37, 0.38, null], "900 K": [0.38, 0.38, 0.38, null]}, "highest_power_factor_over_relaxation_time_1e10_W_per_m_K2_s": {"300 K": 2.5, "600 K": 7.0, "900 K": 13}, "doping_at_that_power_factor_per_cm3": {"300 K": 2e+19, "600 K": 5e+19, "900 K": 4e+20}, "seebeck_coefficient_at_that_power_factor_microvolt_per_K": {"300 K": -129, "600 K": -137, "900 K": -69}, "with_a_coefficient_of_at_least_100_microvolt_per_K": {"highest_power_factor_over_relaxation_time_1e10_W_per_m_K2_s": {"900 K": 13}, "doping_at_that_power_factor_per_cm3": {"900 K": 1e+20}, "seebeck_coefficient_at_that_power_factor_microvolt_per_K": {"900 K": -132}}, "gap_of_these_bands_eV": 6.14}, "ground_state": {"method": "r²SCAN", "program": "dft", "energy_above_hull_meV_per_atom": 120, "magnetic_order": "none"}, "notes_on_the_results": {"notes": ["The bands are r²SCAN's, corrected by a fit to HSE06's own levels at 34 k-points. Near the edges the fit misses a point that is left out of it by about 2 meV, on average.", "The bands have a gap of 6.14 eV, against a gap of 5.25 eV in r²SCAN with spin–orbit coupling.", "Within 0.3 eV of their bottom, the conduction bands have minima at Γ (one valley).", "A null Seebeck coefficient at one doping is where the Fermi level would lie over 0.5 eV beyond the gap, which wasn't calculated.", "The highest power factor is sought among the dopings of 10¹⁷ to 10²¹ per cm³ that give the coefficient the carriers' own sign, and leave the Fermi level within 0.5 eV of the gap. At 900 K it is still rising at one of those limits. At 900 K its coefficient is under 100 μV/K in size, so the carriers' own conduction of heat would leave a poor thermoelectric."]}, "run_times": {"this_property": ["r²SCAN+SOC single point with band energies, 3 runs (15 atoms, 4×4×4 k-mesh): from 6 s (bands at 10 k-points) to 16 s (bands at 51 k-points) on 16 vCPUs (Intel Xeon), summing to 38 s.", "r²SCAN+SOC single point with band energies (15 atoms, 4×4×4 k-mesh, bands at 4 k-points): 24 s on 4 vCPUs (Intel Xeon).", "Gaussian-process model of a hybrid's correction to the bands, 3 runs: 1 s each on 4 vCPUs (AMD EPYC), summing to 3 s.", "HSE06+SOC single point with band energies, 2 runs (15 atoms, 3×3×3 k-mesh, light settings): 44 s (bands at 12 k-points) and 94 s (bands at 18 k-points) on 16 vCPUs.", "BoltzTraP2, band interpolation and Boltzmann transport (15 atoms, 13 bands, 53 irreducible k-points): 7 s on 4 vCPUs (AMD EPYC).", "BoltzTraP2, band interpolation and search for valleys (15 atoms, 13 bands, 53 irreducible k-points): 2 s on 4 vCPUs (AMD EPYC).", "Together these used 49 vCPU-minutes."]}}